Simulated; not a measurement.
{"formula": "BiVO4", "space_group": "I4_1/a", "property": "Seebeck coefficient against doping and temperature", "of": {"carriers": "holes"}, "method": {"name": "Boltzmann equation at a constant relaxation time, on r²SCAN's bands with spin–orbit coupling", "program": "The DFT code and BoltzTraP2 26.3.1", "known_error": "In our only tests with gaps over 1 eV in r²SCAN, on three oxides and TiCoSb, whose gaps reach 2.2 eV, it fell short of all 14 measured coefficients, typically by a third."}, "notes": ["BoltzTraP2 interpolated the bands from 380 k-points that symmetry leaves distinct, and misses further points near the edges by about 1 meV.", "Each mass is that of one parabolic band with as many holes and the same conductivity or Seebeck coefficient.", "The values without an axis are for grains of all orientations side by side.", "While one sign of carrier conducts, the coefficient depends on how the relaxation time changes with energy, and not on its length. The second set of values has scattering in proportion to the density of states, which in doped crystals missed measurements by more, nearly always falling short, and sometimes had the wrong sign.", "Doping only moves the Fermi level in the static crystal's bands, which is crude at 10²¹ per cm³. Phonon drag and polarons are left out, and whether the crystal can be so doped or so heated isn't calculated.", "The remaining notes are on the crystal's structure and ground state.", "With spin–orbit coupling a gap in r²SCAN is usually too narrow, so it needn't be nearer the real one than the gap without."], "caution": "Some of these results are doubtful; see the notes after them.", "structure": {"origin_choice": 2, "cell": {"a": 5.121, "c": 11.621}, "sites": [["Bi", "4a", 0, 0.25, 0.125], ["V", "4b", 0, 0.25, 0.625], ["O", "16f", 0.1391, 0.0011, 0.7037]], "relaxed_in": "r²SCAN", "starting_structure": "a calculated one from the Materials Project"}, "values": {"net_doping_per_cm3": [1e+18, 1e+19, 1e+20, 1e+21], "seebeck_coefficient_microvolt_per_K": {"300 K": [691, 493, 298, 123], "600 K": [765, 567, 369, 174], "900 K": [794, 595, 397, 198]}, "seebeck_coefficient_with_scattering_by_density_of_states_microvolt_per_K": {"300 K": [625, 427, 236, 89], "600 K": [735, 537, 341, 165], "900 K": [788, 590, 392, 202]}, "seebeck_coefficient_by_axis_microvolt_per_K": {"a": {"300 K": [694, 496, 301, 127], "600 K": [770, 571, 373, 178], "900 K": [798, 599, 401, 201]}, "c": {"300 K": [681, 483, 288, 110], "600 K": [750, 552, 354, 158], "900 K": [778, 580, 382, 182]}}, "conductivity_over_relaxation_time_1e18_per_ohm_m_s": {"300 K": [0.022, 0.22, 2.2, 20], "600 K": [0.019, 0.19, 1.9, 18], "900 K": [0.017, 0.17, 1.7, 16]}, "conductivity_over_relaxation_time_by_axis_1e18_per_ohm_m_s": {"a": {"300 K": [0.025, 0.25, 2.5, 24], "600 K": [0.023, 0.23, 2.2, 21], "900 K": [0.02, 0.2, 2.0, 19]}, "c": {"300 K": [0.015, 0.15, 1.5, 13], "600 K": [0.012, 0.12, 1.2, 11], "900 K": [0.0098, 0.098, 0.97, 8.9]}}, "fermi_level_below_the_valence_band_top_eV": {"300 K": [-0.14, -0.08, -0.02, 0.07], "600 K": [-0.34, -0.22, -0.1, 0.04], "900 K": [-0.56, -0.38, -0.2, 0.0]}, "conductivity_mass_in_electron_masses": {"300 K": [1.3, 1.3, 1.3, 1.4], "600 K": [1.5, 1.5, 1.5, 1.6], "900 K": [1.7, 1.7, 1.7, 1.8]}, "seebeck_mass_in_electron_masses": {"300 K": [4.6, 4.6, 4.6, 4.7], "600 K": [4.1, 4.1, 4.1, 3.8], "900 K": [3.4, 3.4, 3.4, 3.1]}, "highest_power_factor_over_relaxation_time_1e10_W_per_m_K2_s": {"300 K": 32, "600 K": 54, "900 K": 62}, "doping_at_that_power_factor_per_cm3": {"300 K": 7e+20, "600 K": 1e+21, "900 K": 1e+21}, "seebeck_coefficient_at_that_power_factor_microvolt_per_K": {"300 K": 150, "600 K": 177, "900 K": 198}, "gap_of_these_bands_eV": 2.28}, "ground_state": {"method": "r²SCAN", "program": "dft", "energy_above_hull_meV_per_atom": 0, "magnetic_order": "none"}, "notes_on_the_results": {"notes": ["The bands have a gap of 2.28 eV, against a gap of 2.42 eV without spin–orbit coupling.", "Within 0.3 eV of their top, the valence bands have maxima at a point near k = (0.35, 0.33, 0.01) (4 valleys). Here k is in the reciprocal axes of the conventional cell. Valleys with a barrier of under 15 meV between them count as one.", "The highest power factor is sought among the dopings of 10¹⁷ to 10²¹ per cm³ that give the coefficient the carriers' own sign, and leave the Fermi level within 0.5 eV of the gap. At 900 K it is still rising at one of those limits.", "The remaining notes are on the crystal's structure and ground state.", "The crystal's relaxation began in space group C2/c with 12 atoms in the primitive cell, and ended within 0.03 Å of the higher symmetry of space group I4_1/a.", "Without spin–orbit coupling, a wide gap in r²SCAN of an oxide of Bi is typically within about 10% of the measured edge of absorption."]}, "run_times": {"this_property": ["r²SCAN+SOC single point with band energies, 3 runs (12 atoms, 75 k-points): from 15 s (bands at 44 k-points) to 47 s (bands at 196 k-points) on 16 vCPUs (AMD EPYC), summing to 1.8 min.", "BoltzTraP2, band interpolation and Boltzmann transport (12 atoms, 10 bands, 380 irreducible k-points): 6 s on 4 vCPUs (Intel Xeon).", "BoltzTraP2, band interpolation and search for valleys (12 atoms, 10 bands, 380 irreducible k-points): 3 s on 4 vCPUs (Intel Xeon).", "Together these used 29 vCPU-minutes."]}}